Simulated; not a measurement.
{"step": "Mo(NH2)(Cp)* → Mo(Cp)* + NH2*", "abbreviations": {"Cp": "cyclopentadienyl, C5H5"}, "face": "β-Mo₂N(001)", "about": "Part of a network of reactions for the thermal atomic layer deposition of Mo2N on itself. The slab was cut from the crystal at rev-vdW-DF2's lattice (a = 4.244, c = 7.987 Å), and is 10.3 Å thick, with its lowest 67% of atoms held and Mo and N outermost. In rev-vdW-DF2 it had the lowest surface energy of 12 endings with the film's own formula, of 8 low-index faces that aren't polar, each in its smallest cell. In rev-vdW-DF2's tests of this slab with Cl, CO and an adatom, a finer k-mesh than the energies' moved an energy of adsorption by up to 0.03 eV (1.3%), a wider cell (where the site was the same) by 0.01 eV (0.4%), and more held layers by 0.01 eV (0.6%), where the percentages are of those energies' mean size. In rev-vdW-DF2 3.5% of the bulk crystal's phonon modes are imaginary, down to 125i cm⁻¹, so it may distort, though this slab didn't. By that functional's static energies this ending would take up more N wherever the film is stable, so a lone fragment here binds to a face that would probably be partly covered. Vibrations are taken on a rigid slab, so by the reduced mass the stretch of a bond to one of its N, other than H's, can be a quarter or more too low. The film is taken to be this form of the crystal, though it may grow in another, or be amorphous.", "method": "Plane-wave PAW DFT in our DFT code. rev-vdW-DF2 made the structures and vibrations, from starts that learned potentials proposed, and r²SCAN+rVV10, optB88-vdW and RPBE are single points on those structures. optB88-vdW is close kin to rev-vdW-DF2, so their agreement shows little, and RPBE has no dispersion, so it binds large fragments too weakly. A star marks what is adsorbed. Each fragment is alone in its cell on a clean face, where a film that grows is crowded and rough. Energies are electronic, with no zero-point energy unless they say so. The slab is Mo72N36, with its lowest 72 atoms held, in a cell of 1.08 nm² by 27.5 Å, with a dipole correction. Its k-mesh is 2×2 shifted for structures and 3×3 shifted for energies, which are extrapolated from a Gaussian smearing of 0.2 eV. Each energy had a search for lower electronic states. rev-vdW-DF2's also tested for a magnet, and the other methods have spin only where it found one. Wavenumbers are with the slab held still, so by the reduced mass the stretch of a bond to one of its atoms is too low, by up to about half where that atom is much the lighter. Reactants and products are each at their lowest found, and apart, from runs that aren't among those timed here. Atoms count as bonded within 1.22 times the sum of their covalent radii plus 0.1 Å, and hollows of different stacking aren't told apart.", "search": "The learned potential PET-MAD began 18 scans and 40 guesses with the bonds half made, and refined the lowest, which it also tried at 24 other places. Another learned potential climbed from 32 copies of the lowest tops. DFT tried 2 of the lowest paths, and a lower one may exist. Moves between sites and conformers are taken to be faster than the step. One calculator jumped between all these structures, which is the likely cause of any warning on its trajectory's energy.", "known_errors": ["Against 15 barriers of small molecules on Ru, Rh, Ir and NiAl, derived from measurements (three are those of functionals that match molecular beams, one of them RPBE), the mean absolute error was 0.41 eV (46% of the mean size) in rev-vdW-DF2, 0.50 (55%) in r²SCAN+rVV10, 0.35 (39%) in optB88-vdW and 0.16 (18%) in RPBE. On average rev-vdW-DF2 put the 7 from the gas 0.56 eV (77%) too low, the 5 splittings on the surface 0.29 eV (31%) too low and the 3 recombinations 0.28 eV (22%) too high. In rev-vdW-DF2, 29 differences between them of over 0.2 eV (0.87 on average) were 58% off, and 86% had the right sign. So rev-vdW-DF2 missed our pass mark (0.2 eV and 25%, with differences under 50% off and 85% right in sign). RPBE met it. Trends between faces are barely tested. No measured case had a halogen, a precursor or a large ligand, or was on Mo or a silicide.", "In all 26 whole reactions that were checked against tabulated enthalpies (of metal halides, carbonyls and RuO₄), all four methods put the way from the gaseous precursor to the film too far uphill, by a mean 1.6 to 1.9 eV a molecule (47% to 57% of the mean size). Their spread doesn't show this error, and how it's shared among the steps is unknown.", "A random 162 steps were searched again on PET-MAD alone, about three times as hard and from another seed. In rev-vdW-DF2 its top was over 0.1 eV lower (about 14% of a typical barrier) in 24, and that much higher in 11. Only 10 of the lower ones were converged saddles that lead to the products, and those were at most 0.5 eV lower.", "As a test of the program alone, VASP made r²SCAN+rVV10 single points on the same structures for 1099 steps of smaller fragments without spin. Its barriers differed from our DFT code's by a mean 0.004 eV (0.6% of their mean size), and by at most 0.03."], "outcome": "The top is a saddle that was converged on DFT's forces, with a negative curvature along its mode. DFT relaxations from its two sides gave the structures before and after it. Those could stop at 0.05 eV/Å, so either may be a shelf and no true minimum.", "top_above_the_reactants_eV": {"rev-vdW-DF2": 0.99, "r²SCAN+rVV10": 1.0, "optB88-vdW": 0.96, "RPBE": 0.97, "range": "0.04 eV, 4% of their mean size (0.04 eV without RPBE)"}, "reaction_energy_eV": {"rev-vdW-DF2": 0.51, "r²SCAN+rVV10": 0.44, "optB88-vdW": 0.37, "RPBE": 0.14, "range": "0.37 eV, 101% of their mean size (0.14 eV without RPBE)", "signs": "agree"}, "rates": {"about": "By transition-state theory, at kT/h over the highest in free energy of the top and the two sides, with no tunnelling, diffusion or count of equivalent paths. Where two fragments meet, a constant is per site, and is to be multiplied by both coverages. The adsorbate's atoms vibrate harmonically on a rigid slab, with imaginary modes and those under 50 cm⁻¹ raised to that, which understates the entropy of what is loosely bound.", "°C": [200, 300, 400], "forward": {"rev-vdW-DF2_zero_point_change_to_the_top_eV": -0.03, "rev-vdW-DF2_prefactor_over_the_top_at_300_°C_per_s": "8.3e+12", "log10_rate_constant_per_s": {"rev-vdW-DF2": [2.7, 4.5, 5.8], "r²SCAN+rVV10": [2.5, 4.4, 5.7], "optB88-vdW": [3.0, 4.8, 6.0], "RPBE": [2.8, 4.6, 5.9], "range": [0.5, 0.4, 0.3], "range_without_RPBE": [0.5, 0.4, 0.3]}}, "backward": {"rev-vdW-DF2_zero_point_change_to_the_top_eV": -0.07, "rev-vdW-DF2_prefactor_over_the_top_at_300_°C_per_s": "1.6e+12", "log10_rate_constant_per_s": {"rev-vdW-DF2": [7.8, 8.6, 9.2], "r²SCAN+rVV10": [7.0, 7.9, 8.6], "optB88-vdW": [6.7, 7.7, 8.4], "RPBE": [4.0, 5.5, 6.5], "range": [3.8, 3.1, 2.7], "range_without_RPBE": [1.1, 0.9, 0.8]}}}, "in_rev-vdW-DF2": {"apart": {"Mo(NH2)(Cp)*": "Mo to 4 Mo; C to 1 Mo; H to 1 Mo; N to 1 Mo", "Mo(Cp)*": "Mo to 4 Mo and 1 N", "NH2*": "N to 2 Mo"}, "along_the_path": {"before": {"eV_against_the_top_on_the_structures_mesh": -1.0, "parting_Mo1–N12_Å": 2.09, "bonded": "Mo to 4 Mo; C to 1 Mo; H to 1 Mo; N to 1 Mo"}, "top": {"eV_against_the_top_on_the_structures_mesh": 0.0, "parting_Mo1–N12_Å": 2.76, "bonded": "Mo to 4 Mo; C to 1 Mo; N to 2 Mo"}, "after": {"eV_against_the_top_on_the_structures_mesh": -0.31, "parting_Mo1–N12_Å": 3.57, "bonded": "Mo to 5 Mo; C to 1 Mo; N to 2 Mo"}}, "at_the_top": {"bonds_to_the_slab_Å": {"Mo1–Mo(s)": [2.56, 2.69, 2.74, 2.95], "C10–Mo(s)": [2.52], "N12–Mo(s)": [2.19, 2.41]}, "own_bonds_Å": {"Mo1–C2": 2.31, "Mo1–C4": 2.33, "C2–C4": 1.42, "Mo1–C6": 2.33, "C4–C6": 1.43, "Mo1–C8": 2.29, "C6–C8": 1.43, "Mo1–C10": 2.26, "C2–C10": 1.45, "C8–C10": 1.45}, "bader_charge_e": -0.44, "bader_charges_e": {"Mo1": 0.6, "C2": -0.13, "C4": -0.14, "C6": -0.14, "C8": -0.14, "C10": -0.25, "N12": -1.18}, "work_function_eV": {"clean": 4.15, "with_it": 3.56}, "d_band_centre_of_the_bonded_atoms_when_clean_eV": -0.31, "largest_move_of_a_slab_atom_Å": 0.32, "wavenumbers_cm-1": "176i 67 90 116 136 145 148 223 319 341 348 425 555 563 577 643 752 761 762 777 800 804 848 905 936 979 1020 1039 1076 1209 1296 1338 1380 1383 1469 2741 3122 3134 3144 3153 3304 3423", "structure_Å": "Mo1 0.00 0.00 1.47; C2 -1.82 -0.30 2.85; H3 -2.80 0.16 2.73; C4 -0.75 0.17 3.67; H5 -0.74 1.11 4.21; C6 0.31 -0.78 3.63; H7 1.26 -0.69 4.15; C8 -0.08 -1.87 2.79; H9 0.47 -2.79 2.62; C10 -1.40 -1.57 2.28; H11 -2.11 -2.33 1.87; N12 1.39 2.38 1.50; H13 2.18 2.30 2.15; H14 0.55 2.62 2.04; Mo(s) 1.32 1.23 -0.36; Mo(s) -1.66 -1.77 -0.21; Mo(s) 1.26 -1.75 -0.23; Mo(s) -1.76 1.11 -0.23; Mo(s) 1.36 4.07 -0.22"}}, "run_times": ["a search for a fragment's poses with the learned potential PET-MAD (122 atoms): 978 s on 16 vCPUs (AMD EPYC).", "a search for a step's saddles with the learned potential PET-MAD (122 atoms): 748 s on 16 vCPUs (AMD EPYC).", "rev-vdW-DF2 search for a saddle and its ends in our DFT code, with the learned potential PET-MAD choosing the steps (122 atoms): 1,067 s on 16 vCPUs (AMD EPYC).", "rev-vdW-DF2 relaxation of a slab in our DFT code (108 atoms): 56 s on 16 vCPUs (AMD EPYC).", "rev-vdW-DF2 single point on a slab in our DFT code, with a search for lower electronic states, 3 runs (108 to 122 atoms): 31 to 1,487 s each on 16 vCPUs (AMD EPYC, Intel Xeon).", "r²SCAN+rVV10 single point on a slab in our DFT code, with a search for lower electronic states, 2 runs (108 to 122 atoms): 227 to 601 s each on 16 vCPUs (AMD EPYC, Intel Xeon).", "optB88-vdW single point on a slab in our DFT code, with a search for lower electronic states, 2 runs (108 to 122 atoms): 95 to 118 s each on 16 vCPUs (Intel Xeon).", "RPBE single point on a slab in our DFT code, with a search for lower electronic states, 2 runs (108 to 122 atoms): 107 to 122 s each on 16 vCPUs (AMD EPYC, Intel Xeon).", "searches for saddles and their ends with a learned potential, and not DFT (122 atoms): 26 s on one shared H100.", "rev-vdW-DF2 force constants of an adsorbate by finite differences in our DFT code, 3 runs (122 atoms): 475 to 899 s each on 16 vCPUs (AMD EPYC, Intel Xeon)."]}